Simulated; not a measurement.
{"formula": "Ag2Ga2Te3Se", "space_group": "C2", "property": "point defect", "of": {"defect": "Si on Ga's site"}, "method": {"name": "DD-RSH-CAM supercell at one k-point, with the atoms held where r²SCAN+rVV10 left them after a search in PBEsol, and corrected for its size", "program": "VASP 6.6.1, with our DFT code for the band gap and the permittivities, and pydefect 0.10.1 for the correction", "known_error": "Seventeen donors' levels were 0.19 eV from measured ones on average, but the six deeper than 0.1 eV were 0.4 off and the worst 1.7."}, "notes": ["Charges from +1 to −1 were calculated, in a supercell of 48 atoms whose images lie 11.6 Å apart. There, at one mean-value k-point, away from Γ, VASP relaxed twelve defect structures with PBEsol, and then, with r²SCAN+rVV10, the best at each charge that the defect held. A relaxation stops, often at its first step in the second functional, once it is predicted to gain under 4 meV more in the first or 8 meV in the second, and that gain is counted. One that runs out of steps may have up to 50 meV left. The size correction (after Kumagai and Oba) uses a static permittivity of 11.6 to 12.0 by axis.", "Only the nearest neighbours are listed, so longer bonds may be left out.", "The remaining notes are on the crystal's structure and ground state.", "r²SCAN+rVV10 puts Cu's and Ag's filled d levels too high, so such a compound's gap is typically 0.6 to 1.1 eV too narrow, and can close.", "With spin–orbit coupling a gap in r²SCAN+rVV10 is usually too narrow, so it needn't be nearer the real one than the gap without."], "values": {"host_band_gap_eV": 1.57, "stable_charges": [1, -1], "transition_levels": [{"charges": "+1/-1", "above_valence_band_eV": 1.42, "below_conduction_band_eV": 0.16}]}, "structure": {"cell": {"a": 13.197, "b": 6.291, "c": 6.198, "beta": 117.02}, "sites": [["Ag", "4c", 0.1179, 0, 0.857], ["Ga", "4c", 0.1218, 0.4778, 0.3822], ["Te", "2a", 0, 0.7118, 0], ["Te", "4c", 0.2499, 0.7345, 0.7341], ["Se", "2b", 0, 0.2663, 0.5]], "relaxed_in": "r²SCAN+rVV10", "starting_structure": "a calculated one from the Open Quantum Materials Database"}, "ground_state": {"method": "r²SCAN+rVV10", "program": "our DFT code", "energy_above_hull_meV_per_atom": 9, "magnetic_order": "none"}, "notes_on_the_results": {"notes": ["VASP then ran DD-RSH-CAM on three of the defect's structures and on the perfect cell, with the atoms held. Those are the states that were stable in r²SCAN or might become so, and the hybrid hasn't tested any other charge. The valence-band top is the perfect cell's highest level, moved by r²SCAN's step from its k-point to the true top, and the gap of 1.6 eV is DD-RSH-CAM's by our DFT code. These values leave out spin–orbit coupling, which narrows the ground state's gap by 0.14 eV. DD-RSH-CAM's share of exact exchange falls from 100% at short range to 11% at long range, which is the inverse of the crystal's electronic permittivity, and is half way between at 0.4 Å.", "As the Fermi level rises through the gap, the defect's charge goes from +1 to −1. (+1/−1) lies 1.42 eV above the valence-band top and 0.16 eV below the conduction-band bottom. It takes more than one electron at once (negative U), and there the charge 0 lies 0.14 eV higher by a hydrogen-like estimate.", "Counting from the valence-band top, the study from r²SCAN+rVV10's energies, in HSE06's gap of 1.3 eV, has (+1/−1) at 1.16 eV. That puts (+1/−1) 0.10 eV below HSE06's conduction-band bottom.", "At a charge of +1, it has 1 Se at 2.32 Å and 3 Te at 2.55 Å, where Ga had 1 Se at 2.44 Å and 3 Te at 2.62 Å. At a charge of −1, it has 1 Se at 2.48 Å, 2 Te at 2.71 Å and 2 Ag at 2.84 to 2.96 Å, where Ga had 1 Se at 2.44 Å and 3 Te at 2.62 Å (of which 1 Te is now 4.09 Å away), and lies 1.8 Å off the site."]}, "run_times": {"this_property": ["Our DFT code, r²SCAN DFPT permittivity and Born charges with their ground state (8 atoms, 180 k-points, further k-points of its own for the field's response): 3.7 min on 16 vCPUs (AMD EPYC).", "Our DFT code, RPA@r²SCAN dielectric matrix at one q-point with its ground state (8 atoms, 4 k-points, 956 empty bands, 150 eV screening cutoff): 22 s on 16 vCPUs (AMD EPYC).", "Our DFT code, DD-RSH-CAM single point (8 atoms, 75 k-points): 2.4 min on 16 vCPUs (AMD EPYC).", "Our DFT code, DD-RSH-CAM's screened stand-in single point with band energies (8 atoms, 75 k-points, bands at 1 k-point): 2.8 min on 16 vCPUs (AMD EPYC).", "Our DFT code, r²SCAN single point, 2 runs (8 atoms): 12 s (48 k-points) and 27 s (180 k-points) on 4 vCPUs (AMD EPYC).", "Our DFT code, r²SCAN single point with band energies (8 atoms, 120 k-points, bands at 157 k-points): 16 s on 16 vCPUs (AMD EPYC).", "Our DFT code, r²SCAN single point with band energies, 2 runs (8 atoms): 22 s (120 k-points, bands at 5 k-points) and 23 s (75 k-points, bands at 4 k-points) on 4 vCPUs (AMD EPYC).", "Our DFT code, HSE06 single point with band energies (8 atoms, 75 k-points, bands at 1 k-point): 2.2 min on 16 vCPUs (AMD EPYC).", "Our DFT code, HSE06 single point (8 atoms, 75 k-points): 2.1 min on 16 vCPUs (AMD EPYC).", "Our DFT code, r²SCAN DFPT Γ-point phonons, permittivity and Born charges with their ground state (8 atoms, 180 k-points, further k-points of its own for the field's response): 4.6 min on 16 vCPUs (AMD EPYC).", "pydefect, finite-size charge corrections, 15 runs: 2 to 4 s each on 4 vCPUs, summing to 36 s.", "Its runs, timed or not, include those on the perfect crystal, and the semilocal search for the defect's structures."]}}